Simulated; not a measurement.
{"formula": "YNi12B6", "space_group": "R-3m", "property": "dilute substitutional solute", "of": {"solute": "Sb"}, "method": {"name": "r²SCAN supercell, relaxed in a fixed cell and corrected for its strain", "program": "dft", "known_error": "In pure non-magnetic metals, plain r²SCAN missed 22 measured heats of solution by 0.13 eV on average and up to 0.5, 32 changes of volume by 0.6 Å³ and up to 3.8, with transition metals' the worst, and 18 bindings with a vacancy by 0.07 eV and up to 0.2, and all three heats at saturation were 0.3 to 0.7 eV too high; no compound was checked."}, "notes": ["One atom of Sb took the place of one of Y or B or Ni in a supercell of 76 atoms that repeats every 9.4 Å, and the atoms were relaxed in the fixed cell. Each of four unlike sites was calculated.", "An element's sites are numbered in the order in which the structure lists them."], "caution": "Some of these results are doubtful; see the notes after them.", "values": {"replaces": "Y", "heat_of_solution_from_its_element_eV": 1.86, "chemical_potential_of_the_replaced_atom_for_that_heat_from_its_element_eV": -2.38, "heat_of_solution_at_saturation_eV": 2.28, "change_of_volume_Å3_per_solute_atom": 2.4}, "structure": {"cell": {"a": 9.417, "c": 7.316}, "sites": [["Y", "3a", 0, 0, 0], ["Ni", "18g", 0.3695, 0, 0.5], ["Ni", "18h", 0.0889, 0.9111, 0.365], ["B", "18h", 0.1451, 0.8549, 0.6199]], "relaxed_in": "r²SCAN", "starting_structure": "a calculated one from the Materials Project"}, "ground_state": {"method": "r²SCAN", "program": "dft", "energy_above_hull_meV_per_atom": 0, "magnetic_order": "none"}, "notes_on_the_results": {"notes": ["Its heat of solution on Y is 1.86 eV, counted from rhombohedral Sb (space group R-3m). That is for the growth of the host that favours the solute most, with a chemical potential, counted from the element at 0 K, of −2.38 eV for Y, in equilibrium with solid Ni₂B from the Materials Project. The heat would be 1.95 eV on B, 1.99 eV on Ni2 and 3.29 eV on Ni1, in the growth that favours each. So those differences needn't be site preferences. The Sb prefers the site of Y to that of Ni2 by 0.32 eV where the host is grown poorest in Y, the site of B to that of Ni2 by 0.33 eV where it is poorest in B, and the site of Y to that of Ni2 by 0.13 eV where it is poorest in Ni. At saturation the heat on Y is 2.28 eV, with chemical potentials, counted from the elements at 0 K, of −0.41 eV for Sb and −2.38 eV for Y, in equilibrium with solid Ni₂B from the Materials Project and solid YSb from the Materials Project. The higher the heat at saturation, the less dissolves.", "With the Sb on Y, relaxing moves the nearest atoms: 18 Ni by under 0.01 Å on average; 6 B by 0.05 Å outwards on average. The Sb ends 0.46 Å off the site, and as nearest neighbours has 9 B at 2.72 to 3.59 Å and 18 Ni at 2.84 to 3.63 Å. By the cell's stress and the host's bulk modulus, each atom of Sb would swell the crystal by 2.4 Å³, or 25% of a mean atom's volume. This state has no moments, and no run started with one on the solute.", "On B the Sb would change the volume by +17.0 Å³, ends 0.52 Å off the site, and has 8 Ni at 2.35 to 2.50 Å. On Ni2 it would change the volume by +9.6 Å³, and has 4 B at 2.44 to 2.93 Å and 9 Ni at 2.47 to 2.70 Å. On Ni1 it would change the volume by +11.9 Å³, and has 4 B at 2.35 Å and 7 Ni at 2.43 to 2.59 Å.", "No site between the atoms was calculated. Each cell was relaxed again after the Sb had been pushed 0.3 Å off its place, so that no symmetry could hold it. That lowered the cell's energy by 0.07 eV for the lone Sb on Y, and the results above are for that form. A lower form may still have been missed. Zero-point motion and the entropy of vibrations are left out."]}, "run_times": {"this_property": ["Choice of a supercell: 1 s on 16 vCPUs (AMD EPYC).", "r²SCAN single point, 13 runs: from 10 s (19 atoms, 800 k-points) to 5.2 min (76 atoms, 200 k-points) on 16 vCPUs, summing to 28 min.", "r²SCAN relaxation in a fixed cell, 13 runs (76 atoms, 25 k-points): from 18 s (4 steps) to 2.3 min (5 steps) on 16 vCPUs, summing to 18 min.", "Together these used 12 vCPU-hours.", "Its runs, timed or not, include those on the perfect crystal, but not any shared ones behind its elements' energies and its competing phases."]}}